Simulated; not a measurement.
{"formula": "Mn3Fe", "space_group": "Cmcm", "property": "magnetic ground state among collinear orders", "method": {"name": "r²SCAN", "program": "dft", "known_error": "On metals of V to Ni other than oxides and halides in our tests, it told rightly whether a magnet has a net moment or is an antiferromagnet in 82 of 96, made strong magnets' net moments 14% too large on average, and gave moments to 13 of 22 that have no magnetic order. Its competing phases and elements may have used one too. Put on one zero, their energies agreed within 0.13 meV per atom in nine of ten, but about one magnetic run in fifty ended in another state."}, "notes": ["The moments are spins alone, and a site's is that within a sphere whose radius is about 0.4 of its atom's shortest bond.", "A label such as Mn1 counts that element's sites, in the structure's order.", "Moments that are too large can reverse the polarisation's sign, as they do in iron.", "r²SCAN puts the magnetic metals Cr, Fe and Co too low in energy beside many of their compounds, so one that has been made can seem unstable, most of all where that element is among its competing phases.", "In our tests r²SCAN made most magnetic metals' net moments too large, a few by over half. A weak moment can be several times too large, and even a large one may not be real.", "r²SCAN's large moments on Mn made several metals' volumes over 5% too large in our tests."], "caution": "Some of these results are doubtful; see the notes after them.", "values": {"magnetic_order": "ferrimagnetic", "kind_of_order_is_decided_in_this_method": true, "net_moment_μB_per_formula_unit": 5.11, "magnetisation_T": 1.14, "site_moments_μB": {"Mn1": -3.67, "Mn2": 3.27, "Fe": 2.41}, "spin_polarisation_at_fermi_level_percent": -30, "list_of_orders": [{"order": "the ground state's order (spins opposed in 2/3 of the Mn–Mn pairs at 2.62 Å, 1/3 of the Fe–Mn pairs at 2.64 Å and 1/3 at 4.57 Å)", "energy_meV_per_magnetic_atom": -100}, {"order": "parallel spins (2.9 μB on Fe)", "energy_meV_per_magnetic_atom": 0}, {"order": "spins opposed in 2/3 of the Mn–Mn pairs at 2.62 Å, half of the Fe–Mn pairs at 2.64 Å and 1/3 at 4.57 Å (1.9 μB on Fe)", "energy_meV_per_magnetic_atom": 51}, {"order": "Fe opposed to Mn (spins opposed in none of the Mn–Mn pairs at 2.62 Å, all of the Fe–Mn pairs at 2.64 Å and all at 4.57 Å) (2.9 μB on Fe)", "energy_meV_per_magnetic_atom": 140}]}, "structure": {"cell": {"a": 5.525, "b": 8.753, "c": 4.334}, "sites": [["Mn", "4c", 0, 0.1577, 0.25], ["Mn", "8g", 0.2475, 0.8999, 0.25], ["Fe", "4c", 0, 0.6404, 0.25]], "relaxed_in": "r²SCAN", "starting_structure": "a calculated one from the Open Quantum Materials Database"}, "ground_state": {"method": "r²SCAN", "program": "dft", "energy_above_hull_meV_per_atom": 84}, "notes_on_the_results": {"notes": ["By their coarse meshes of k-points, the list's energies can be several meV off.", "The polarisation is averaged over about 0.1 eV, and is negative since it favours the minority spin.", "The crystal's relaxation began in space group P6_3/mmc with 8 atoms in the primitive cell, and didn't keep that symmetry.", "Another structure of this formula, one built by analogy with a form of FeNi₃, in space group P4/mmm, lies 34 meV per atom below the crystal.", "Spins are opposed in all of the Mn1–Mn2 pairs at 2.54 Å and in none of the Fe–Mn2 pairs at 2.60 Å.", "This is the lowest state found from 45 collinear starts. The list's distances and energies, per Mn or Fe atom, are from rougher runs with fewer k-points, on one structure from earlier in the search, far from the final one. With the two compared states relaxed and with the full k-points, this state lies 83 meV per Mn or Fe atom below parallel spins. The list leaves out further states, from +88 up.", "By our own fit to the orders' energies, the couplings compete. So a non-collinear order, which this search leaves out, may be lower."]}}